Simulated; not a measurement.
{"formula": "SrPd2As2", "space_group": "I4/mmm", "property": "electric field gradients and quadrupole couplings", "method": {"name": "r²SCAN", "program": "dft", "known_error": "In our tests on 74 crystals, 83 quadrupole couplings of various elements lay typically 10% from the measured ones, and within 25% four times in five, though small ones can be far off."}, "notes": ["The gradients are for atoms at rest. Vzz is the tensor's principal value of largest size. A coupling is the size of eQVzz/h, for the isotope's tabulated quadrupole moment Q (Stone, IAEA, INDC(NDS)-0833, 2021).", "The remaining notes are on the crystal's structure and ground state.", "A crystal with this formula and space group has been made, but this one began from another, predicted structure, and needn't have the same arrangement of atoms."], "caution": "Some of these results are doubtful; see the notes after them.", "values": {"sites": {"Sr": {"Vzz_1e21_V_per_m2": -2.2, "asymmetry": 0.0, "isotope": "87Sr", "quadrupole_coupling_size_MHz": 16.2, "highest_NQR_line_MHz": 2.7}, "Pd": {"Vzz_1e21_V_per_m2": null}, "As": {"Vzz_1e21_V_per_m2": -13.9, "asymmetry": 0.0, "Vzz_axis": "along c", "isotope": "75As", "quadrupole_coupling_size_MHz": 105, "highest_NQR_line_MHz": 52.3}}}, "structure": {"cell": {"a": 4.72, "c": 9.391}, "sites": [["Sr", "2a", 0, 0, 0], ["Pd", "4e", 0, 0, 0.349], ["As", "4d", 0, 0.5, 0.25]], "relaxed_in": "r²SCAN", "starting_structure": "a calculated one from the Alexandria database"}, "ground_state": {"method": "r²SCAN", "program": "dft", "energy_above_hull_meV_per_atom": 106, "magnetic_order": "none"}, "notes_on_the_results": {"notes": ["In 10²¹ V/m², Vzz comes out as +4.5 (asymmetry 0.00) at Pd. That isn't given as a value, since it's what is left of large parts that cancel, on which our codes have disagreed.", "By Löwdin's projections, As's p orbital along the axis of Vzz holds 1.37 electrons, and the two across it 1.11 each on average. These counts move charge from anions to cations, so they compare only between sites with like neighbours, and to about 0.03 electron. In our tests such counts followed large changes of a gradient, but not always those of about 10%.", "At Sr, a coarser mesh of k-points may change the gradient by up to a quarter, or by 0.04 × 10²¹ V/m² where it is small.", "The remaining notes are on the crystal's structure and ground state.", "Another structure of this formula, one from the Materials Project in space group I4/mmm too but with its atoms arranged differently, lies 106 meV per atom below the crystal."]}, "run_times": {"this_property": ["r²SCAN single point with electric field gradients, 2 runs (5 atoms): 21 s (2,025 k-points) and 29 s (3,888 k-points) on 4 vCPUs (AMD EPYC).", "r²SCAN single point (5 atoms, 864 k-points): 16 s on 4 vCPUs (AMD EPYC).", "Together these used 4.4 vCPU-minutes."]}}